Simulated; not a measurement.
{"film": "W", "face": "W(110)", "precursor": "WH2Cp2", "co_reactants": ["N2H4"], "abbreviations": {"CpH": "cyclopentadiene, C5H6", "Cp": "cyclopentadienyl, C5H5"}, "about": "A calculated cycle of thermal atomic layer deposition (ALD), in growth on one face of the film itself, so it says nothing of nucleation on another material. Its values are calculated, and use a measurement only where they say so. The precursor and the process may never have been tried, and volatility wasn't calculated. * marks an adsorbed species, (g) a gas and (s) a solid. Formulas show which atoms are joined, and no multiple bonds.", "caveat": "In rev-vdW-DF2's tests of this slab with Cl, CO and an adatom, a finer k-mesh than the energies' moved an energy of adsorption by up to 0.04 eV (2.1%), a wider cell (where the site was the same) by 0.010 eV (0.5%), and more held layers by 0.02 eV (0.8%), where the percentages are of those energies' mean size.", "series": ["Thermal ALD on W(110) with N2H4, in which the metal's precursor changes", "Thermal ALD on W(110) from WH2Cp2, in which the co-reactant changes", "Thermal ALD from WH2Cp2 and N2H4, in which the film or its face changes"], "conditions": "WH2Cp2 at 10 Pa for 2 s, then N2H4 at 100 Pa for 10 s, each followed by 5 s in vacuum.", "method": {"slab": "The slab was cut from the crystal at rev-vdW-DF2's lattice (a = 3.172 Å), and is 6.7 Å thick, with its lowest 50% of atoms held.", "dft": "Plane-wave PAW DFT in our DFT code. Each adsorbed fragment and each step was calculated alone on a slab about 11 to 14 Å wide. Learned potentials proposed poses and paths, and rev-vdW-DF2 gave the structures and the adsorbates' harmonic vibrations. r²SCAN+rVV10, optB88-vdW and RPBE are single points on those. optB88-vdW is close kin to rev-vdW-DF2, so their agreement shows little. RPBE has no dispersion, and can leave a molecule unbound on those structures, which acts as a false barrier to its landing, so its kinetics means little for bulky precursors.", "network": "The steps were listed by rule: the loss of each ligand, the scissions of small fragments, chosen transfers of H and of ligands, and the ways to volatile products. A step outside that list may be faster. A metal complex or silane that any of our cycles doses is taken only in the pose in which it lands, even where a step makes it on the face. Some have a form that is lower by 0.2 to about 2 eV, so such a step can be far too slow. A larger ligand breaks down only by the one or two routes that a rough search with the learned potential PET-MAD found easiest, and takes H in one order. That choice matters: for one Ru precursor, adding other cycles' carbon fragments cut the growth 7 to 600 times, and the precursor's own deposition thousands of times.", "rates": "Harmonic transition-state theory, on the adsorbates' own modes less a saddle's lowest, with those under 50 cm⁻¹ raised to that, and ideal gases with their full entropy. There's no tunnelling, and equivalent paths count once. Diffusion and a molecule's landing in its adsorbed state are assumed to have no barrier. An atom joins or leaves a solid, with no barrier, as a bare adatom. On a flat face a lone one usually lies well above the solid, so the last ligand may leave more easily at a real step or island. A metal atom can also do so with one of the face's O, as at a kink, and in a further run with one halogen. Either can give etching, which may or may not be real. Where DFT's layers of a compound film's own elements, or of Al or Zn, gather into islands, atoms also pass straight between those and the solids, which can speed etching as well as growth, though a step's values are a lone adatom's. Other atoms first have to leave theirs.", "simulation": "Our own mean-field rate equations, with 15 sites a nm² and nothing fitted to measurements, ran from the clean face for up to 100 cycles. Residues can go on building up for thousands, so even a growth that isn't marked as still changing may later fall, or stop. By-products never return, one with a metal, Si or B but no C or H leaves no faster than its vapour pressure in that functional allows (where it isn't also a reactant, and the calculated solids and 100 Pa of O2 can make it up; RPBE's is often many powers of ten above the others', and can give false etching), and the face keeps its structure. In a cycle, residues stay on top and block the face, and a solid that their chemical potentials favour is only noted. The precursor was also run by itself, on the steps that all its cycles on this face share, and once more with its metal's carbides, nitrides, oxides and phosphides free to grow and one atomic layer of the film within reach. Any carbon of its own can also become graphite, with no barrier, in a third such run, and in no other. In those three its own O, and its N except on a nitride, are crowded as its other fragments are. No other solid has a surface of its own, so the model can miss the growth of an oxide that ends a real window. The cycles ended sooner only where they repeated exactly, or were very slow to integrate. Any others are marked as still changing if their deposit varied by over 5% plus 0.005 atoms a nm² in the last 30, unless they swing. A swing's mean can depend on the time steps. Bare foreign adatoms that are under 1e-20 a site name no solid, unless the face also holds islands of them, or bare carbon chains.", "crowding": "A fragment's binding weakens as in DFT's layers of it, or of one with the same two or more atoms other than H, and steeply beyond the densest, which a small cell can make too sharp for a large ligand. Any other, and NH3, is raised by the layer's spreading pressure times its van der Waals footprint, and if it's volatile by at most its binding. Any attraction in DFT's layers is left out, unless single atoms gather into islands. A gas with a calculated vapour pressure counts as volatile above 1e-4 Pa, a sharp switch that can itself start or stop the growth. Only this cycle's own layers lend their curves, so another cycle on this face may crowd the same fragment differently. A molecule that may lie on top of the layer takes almost no room, so one that evaporates slowly can pile up past a layer. A metal complex's saddle is raised as its reactants are, and any other by the mean of its two sides. There are no hydrogen bonds between unlike species, so NH3 and H2O are hindered too much. In 5678 of our rev-vdW-DF2 calculations of a fragment or a saddle in a layer of another, made after this rule was chosen, the mean rise was 0.52 eV, and 0.80 eV by this rule, whose mean error was 0.50 eV (77% of the rises' mean size). 40% of those layers were of O, CO, Cl or F, and 75% on pure metals. A full layer can jam, since a step's products need their whole size in it, which can give a false lack of growth. Growth can be very sensitive to those sizes: making one residue 7% smaller cut one cycle's a hundredfold, and giving fragments that differ only in H their own sizes, in place of one, moved some onsets by over 200 K, in several functionals alike. The model also assumes that H crowds only H, that bare metal atoms crowd only each other, that a co-reactant's own O, N, halogen, Si, B, Al or Zn species crowd only each other (but for O beside a halide or oxide precursor), and that all the rest crowd each other. In DFT's layers those groups do crowd each other. The assumption stands in for a real layer's defects and for reactions on top of it, so the groups' amounts can add up to more than a real face holds. One further run has a single group. Where a layer was calculated in two cells, and its lone fragment binds more strongly in the wider one than in the narrower, that gain is left out, as is any smaller repulsion."}, "checks_against_measurements": ["This model missed our pass mark against published processes (70% of each outcome right, and temperatures within 50 K, better than guessing their median and 75% in order). So did an earlier version, whose cases guided its changes. It ran at its own doses, on flat faces, and is fitted to no case, but wasn't built blind to any. Growth counted, self-limited or not, at any temperature that the paper tried, unless one foreign solid stayed favoured. The figures are rev-vdW-DF2's. Its new cases are too few for a pass. Of 6 processes that grew the metal, it grew it in 3, but all of those are just old cases with one more dose. In 6 that grew an oxide or a nitride, it grew no metal, but nothing else either. For 7 precursors, its temperatures of decomposition were a mean 219 K from the published ones (42% of the absolute temperature; +162 K with its sign), or 120 K (23%; +40 K) if their carbon can become graphite, against 85 K for guessing their median. Many of the published ones are only upper bounds, and one is disputed. On the old cases, which are no test of the changes, it grew the metal in 19 of the 24 that did (RPBE in 4, and rev-vdW-DF2 in 2 if every adsorbate crowds every other), and wrongly in 3 of the 11 that didn't. It was off by 78 K (16%; +58 K) in 18 lowest reported temperatures of growth, against 47 K for guessing, and by 267 K (50%; +255 K) in 8 of decomposition, or 126 K (24%; +37 K) with graphite, against 86 K. Temperatures outside 50 to 650 °C count as those ends, and without graphite 9 of the 15 precursors didn't decompose below 650 °C. Most of the processes that grew the metal burn the ligands of Ru, Rh or Ir, and none confirms the model's growth from a chloride, or of a silicide or an aluminide.", "The model also missed our pass mark on published processes for Co, Cu, Ni, Pt, W and four nitrides, with no silicide or aluminide among them. They were listed beforehand, but the model was then changed after runs on closely related cycles, and a few weren't calculated. In rev-vdW-DF2 it grew the metal in 13 of 15 that did (7 if every adsorbate crowds every other, and 4 in RPBE), though two of those were only a Cu precursor's own decomposition. The count stayed at 13 until more of nitrogen's steps were added, which made it 14, but that came after these results had been seen, so the gain is no test. It grew the metal in just 2 of 12 more that had been set aside as poorer tests. It grew a conducting nitride in 2 of 10 that did, and only from 450 °C. Of 28 that gave an oxide, another nitride or nothing, it wrongly grew the conductor in 11 (4 with that crowding), and nothing in 14. With O₂ or O₃ as the only co-reactant, all 12 processes of Co, Cu, Ni and W really gave oxides, but it gave the metal in 7. It was off by a mean 122 K (23% of the absolute temperature; +89 K with its sign) in 11 lowest reported temperatures of growth, most of all on the nitrides, against 79 K for guessing their median. In 11 temperatures of decomposition, many only bounds and none on Cu or Ni, it was off by 264 K (51%; +264 K), or 135 K (26%; +84 K) with graphite, against 66 K. Those figures count as 650 °C the 2 that didn't grow below that, and the 7 that didn't decompose (1 with graphite).", "Against the tabulated enthalpies of 26 whole reactions of 12 precursors (halides, carbonyls and RuO₄), for each molecule of precursor, the mean absolute error was 1.57 eV (47% of the mean size) in rev-vdW-DF2, 1.59 (47%) in r²SCAN+rVV10, 1.94 (57%) in optB88-vdW and 1.76 (52%) in RPBE. Every one was too far uphill in every method, so the methods' spread doesn't show this error. VASP repeated three of them in all but RPBE, and was a further 0.05 to 0.36 eV uphill (2% to 13% of the error). In rev-vdW-DF2, 93 differences between them of over 0.3 eV (5.1 on average) were 15% off, and 95% had the right sign. So rev-vdW-DF2 missed our pass mark (0.5 eV and 15%). For 3 that burn two precursors' ligands, the mean absolute error was 5.53 eV (8.9% of the mean size) in rev-vdW-DF2, 4.46 (7.1%) in r²SCAN+rVV10, 5.67 (9.1%) in optB88-vdW and 4.88 (7.8%) in RPBE. So rev-vdW-DF2 missed our pass mark (the same).", "Against 15 barriers of small molecules on Ru, Rh, Ir and NiAl, derived from measurements (three are those of functionals that match molecular beams, one of them RPBE), the mean absolute error was 0.41 eV (46% of the mean size) in rev-vdW-DF2, 0.50 (55%) in r²SCAN+rVV10, 0.35 (39%) in optB88-vdW and 0.16 (18%) in RPBE. On average rev-vdW-DF2 put the 7 from the gas 0.56 eV (77%) too low, the 5 splittings on the surface 0.29 eV (31%) too low and the 3 recombinations 0.28 eV (22%) too high. In rev-vdW-DF2, 29 differences between them of over 0.2 eV (0.87 on average) were 58% off, and 86% had the right sign. So rev-vdW-DF2 missed our pass mark (0.2 eV and 25%, with differences under 50% off and 85% right in sign). RPBE met it. Trends between faces are barely tested. No measured case had a halogen, a precursor or a large ligand, or was on Mo or a silicide.", "Against 9 binding energies of H, O and small molecules on Ru, Rh and Ir, derived from measurements, the mean absolute error was 0.33 eV (29% of the mean size) in rev-vdW-DF2, 0.49 (43%) in r²SCAN+rVV10, 0.33 (29%) in optB88-vdW and 0.29 (25%) in RPBE. In rev-vdW-DF2, all of them were too strong. RPBE's error is mostly that of NH₃ and two alkanes, which it binds too weakly or not at all. In rev-vdW-DF2, 7 differences between them of over 0.2 eV (0.61 on average) were 25% off, and 100% had the right sign. So rev-vdW-DF2 missed our pass mark (0.2 eV and 25%, with differences under 50% off and 85% right in sign). Trends between faces are barely tested. No measured case had a halogen, a precursor or a large ligand, or was on Mo or a compound."], "this_network": {"fragments": 61, "steps": {"with a saddle": 87, "with no saddle on their lowest proposed path": 2, "with an estimated top": 1, "left out for want of a value": 2}, "layers": 13, "left_out": ["WH* + H* → W* + H2*", "WH2* + H* → WH* + H2*"]}, "how_steps_are_given": "Each functional's list is the reaction energy and the barrier (electronic, in eV), and log10 of the rate constant per second at 200, 300 and 400 °C. All are for the bare face, and count from reactants that lie apart, so crowding changes them. A rate is the constant times each reactant's coverage, and a landing's is for one site at its dose's pressure. The bonds and the prefactor are rev-vdW-DF2's, and the prefactor goes with the electronic barrier at 300 °C. The lists of fastest steps rank only scissions, chosen transfers and desorption, and not additions or most other reverse steps, which may be faster.", "cycle": {"simulation": "rev-vdW-DF2's at 625 °C", "outcome": "self-limited growth, with solid WC favoured", "its last cycle's balance for each W atom, to two figures, without traces but with side reactions, which an endless supply of gas can make huge": "WH2Cp2(g) + 57000 N2H4(g) → W(s) + 10 HCN(g) + 110000 H2(g) + 57000 N2(g)", "route": "One closed route along that cycle's net flows, for one unit of W. Others run beside it, so its net reaction needn't be the balance.", "net": {"reaction": "WH2Cp2(g) + 5 N2H4(g) → W(s) + 10 HCN(g) + 11 H2(g)", "electronic energy, and free energy at 200, 300 and 400 °C with each gas at 1 bar, in eV": {"rev-vdW-DF2": [10.45, -2.61, -4.73, -6.88], "r²SCAN+rVV10": [12.0, -1.06, -3.18, -5.34], "optB88-vdW": [9.41, -3.66, -5.78, -7.93], "RPBE": [8.44, -4.62, -6.74, -8.9]}, "agreement": "The functionals agree on the sign at 300 °C, where they differ by up to 3.56 eV, or 70% of its mean size.", "by_other_methods": {"about": "Enthalpy at 298 K, partly from measurement. The gases and the solid's free atoms are in each method, in Gaussians, with rev-vdW-DF2's vibrations. The atoms condense by their elements' measured enthalpies of sublimation (CRC Handbook, 2000), and a compound forms from its elements in rev-vdW-DF2. It has no spin–orbit coupling, whose lowering of a heavy atom would put deposition further downhill. No rate or simulation uses it. Against the tabulated enthalpies of 12 reductions of gaseous halides and oxides by H₂, the mean absolute error was 0.46 eV (20% of the mean size) in ωB97M-V, 0.55 (23%) in ωB97M(2) and 0.35 (15%) in CCSD(T). So ωB97M-V missed our pass mark (0.5 eV and 15%). On the 26 reactions by which the slabs' methods were checked, the mean absolute error was 0.72 eV (21% of the mean size) in ωB97M-V, 0.85 (25%) in ωB97M(2) and 0.32 (9.4%) in CCSD(T). On the 3 that burn ligands, the mean absolute error was 1.68 eV (2.7% of the mean size) in ωB97M-V, 1.68 (2.7%) in ωB97M(2) and 0.32 (2.1%) in CCSD(T) (on the 1 that gave a value). No scored case had Rh or Ir.", "enthalpy_at_25_°C_eV": {"CCSD(T)": 5.73, "ωB97M-V": 7.05, "ωB97M(2)": 6.87}}}, "doses": [{"dose": "WH2Cp2", "sum": "WH2Cp2(g) → W(s) + 6 H2(g) + 5 C2*", "steps": [{"step": "WH2Cp2(g) → WH2Cp2*", "rev-vdW-DF2": [-5.02, 0.0, 3.7, 3.6, 3.6], "r²SCAN+rVV10": [-5.53, 0.0, 3.7, 3.6, 3.6], "optB88-vdW": [-4.8, 0.0, 3.7, 3.6, 3.6], "RPBE": [-2.82, 0.0, 3.7, 3.6, 3.6]}, {"step": "WH2Cp2* → WHCp2* + H*", "rev-vdW-DF2": [-0.16, 0.25, 11.5, 11.9, 12.2], "r²SCAN+rVV10": [-0.29, 0.2, 12.0, 12.3, 12.5], "optB88-vdW": [-0.1, 0.3, 11.0, 11.5, 11.8], "RPBE": [-0.23, 0.23, 11.7, 12.1, 12.3], "bonds_at_the_saddle": "W–H 2.35 Å", "log10_prefactor": 14.1}, {"step": "WHCp2* → WCp2* + H*", "rev-vdW-DF2": [-0.19, 0.14, 12.1, 12.2, 12.4], "r²SCAN+rVV10": [-0.31, 0.14, 12.1, 12.3, 12.4], "optB88-vdW": [-0.13, 0.18, 11.6, 11.9, 12.0], "RPBE": [-0.13, 0.25, 11.0, 11.3, 11.6], "bonds_at_the_saddle": "W–H 2.36 Å", "log10_prefactor": 13.5}, {"step": "WCp2* → W(cyclo[CCHCHCHCH])(Cp)* + H*", "rev-vdW-DF2": [-0.73, 0.35, 10.6, 11.0, 11.3], "r²SCAN+rVV10": [-0.8, 0.35, 10.6, 11.0, 11.3], "optB88-vdW": [-0.79, 0.42, 9.8, 10.4, 10.8], "RPBE": [-0.84, 0.43, 9.7, 10.3, 10.7], "bonds_at_the_saddle": "C–H 1.53 Å", "log10_prefactor": 14.1}, {"step": "W(cyclo[CCHCHCHCH])(Cp)* → W(Cp)* + cyclo[CCHCHCHCH]*", "rev-vdW-DF2": [0.56, 0.95, 3.0, 4.7, 6.0], "r²SCAN+rVV10": [0.37, 1.03, 2.1, 4.0, 5.3], "optB88-vdW": [0.55, 0.93, 3.2, 4.9, 6.1], "RPBE": [0.27, 0.86, 3.9, 5.5, 6.6], "bonds_at_the_saddle": "W–C 3.32 Å", "log10_prefactor": 13.1}, {"step": "W(Cp)* → W* + (Cp)*", "note": "Its lowest proposed path only rose, with no saddle, so the barrier is a lower bound for that path.", "rev-vdW-DF2": [-0.06, 0.13, 11.3, 11.3, 11.3], "r²SCAN+rVV10": [-0.09, 0.14, 11.2, 11.2, 11.2], "optB88-vdW": [0.12, 0.33, 9.1, 9.5, 9.8], "RPBE": [0.57, 0.87, 3.4, 4.8, 5.8], "log10_prefactor": 12.4}, {"step": "(Cp)* → CHCHCHCHCH*", "rev-vdW-DF2": [-0.74, 0.48, 8.3, 9.1, 9.6], "r²SCAN+rVV10": [-0.9, 0.47, 8.3, 9.1, 9.6], "optB88-vdW": [-0.66, 0.5, 8.0, 8.9, 9.5], "RPBE": [-0.61, 0.5, 8.0, 8.8, 9.4], "bonds_at_the_saddle": "C–C 1.98 Å", "log10_prefactor": 13.2}, {"step": "cyclo[CCHCHCHCH]* → CHCHCHCHC*", "rev-vdW-DF2": [-1.03, 0.41, 9.3, 10.0, 10.5], "r²SCAN+rVV10": [-1.13, 0.45, 8.9, 9.7, 10.2], "optB88-vdW": [-1.03, 0.42, 9.2, 9.9, 10.4], "RPBE": [-1.02, 0.42, 9.2, 9.9, 10.4], "bonds_at_the_saddle": "C–C 1.94 Å", "log10_prefactor": 13.6}, {"step": "CHCHCHCHCH* → CHCHCHCHC* + H*", "rev-vdW-DF2": [-0.57, 0.38, 9.8, 10.5, 10.9], "r²SCAN+rVV10": [-0.68, 0.43, 9.3, 10.1, 10.6], "optB88-vdW": [-0.63, 0.35, 10.2, 10.8, 11.2], "RPBE": [-0.68, 0.33, 10.4, 10.9, 11.3], "bonds_at_the_saddle": "C–H 1.54 Å", "log10_prefactor": 13.8}, {"step": "CHCHCHCHC* → CHCCHCHC* + H*", "times": "2", "rev-vdW-DF2": [-0.84, 0.3, 10.7, 11.1, 11.3], "r²SCAN+rVV10": [-1.01, 0.26, 11.1, 11.4, 11.6], "optB88-vdW": [-0.77, 0.37, 9.9, 10.4, 10.8], "RPBE": [-0.81, 0.38, 9.8, 10.3, 10.7], "bonds_at_the_saddle": "C–H 1.42 Å", "log10_prefactor": 13.7}, {"step": "CHCCHCHC* → CCHCHC* + CH*", "times": "2", "rev-vdW-DF2": [-0.34, 0.93, 4.2, 5.8, 7.0], "r²SCAN+rVV10": [-0.53, 0.94, 4.1, 5.8, 6.9], "optB88-vdW": [-0.33, 0.95, 4.0, 5.7, 6.9], "RPBE": [-0.42, 0.95, 4.0, 5.7, 6.9], "bonds_at_the_saddle": "C–C 2.03 Å", "log10_prefactor": 14.0}, {"step": "CCHCHC* → CCHCC* + H*", "times": "2", "rev-vdW-DF2": [-0.03, 0.98, 3.6, 5.2, 6.4], "r²SCAN+rVV10": [-0.11, 1.03, 3.1, 4.8, 6.0], "optB88-vdW": [0.05, 1.07, 2.7, 4.5, 5.7], "RPBE": [0.05, 1.08, 2.6, 4.4, 5.6], "bonds_at_the_saddle": "C–H 1.41 Å", "log10_prefactor": 13.9}, {"step": "CCHCC* → CHC* + C2*", "times": "2", "rev-vdW-DF2": [-1.31, 0.26, 10.4, 10.8, 11.1], "r²SCAN+rVV10": [-1.62, 0.16, 11.5, 11.7, 11.9], "optB88-vdW": [-1.29, 0.31, 9.8, 10.4, 10.7], "RPBE": [-1.33, 0.33, 9.7, 10.2, 10.6], "bonds_at_the_saddle": "C–C 1.80 Å", "log10_prefactor": 13.1}, {"step": "CHC* → C2* + H*", "times": "2", "rev-vdW-DF2": [-0.15, 1.0, 3.8, 5.5, 6.7], "r²SCAN+rVV10": [-0.28, 1.04, 3.5, 5.2, 6.4], "optB88-vdW": [-0.13, 1.04, 3.5, 5.2, 6.4], "RPBE": [-0.12, 1.08, 3.0, 4.9, 6.1], "bonds_at_the_saddle": "C–H 1.61 Å", "log10_prefactor": 14.3}, {"step": "CH* → C* + H*", "times": "2", "rev-vdW-DF2": [0.11, 1.28, 0.6, 2.8, 4.4], "r²SCAN+rVV10": [0.01, 1.27, 0.7, 2.9, 4.4], "optB88-vdW": [0.17, 1.33, 0.1, 2.3, 4.0], "RPBE": [0.25, 1.32, 0.2, 2.5, 4.1], "bonds_at_the_saddle": "C–H 1.58 Å", "log10_prefactor": 14.1}, {"step": "2 C* → C2*", "rev-vdW-DF2": [-0.17, 1.71, -4.8, -1.7, 0.5], "r²SCAN+rVV10": [-0.07, 1.87, -6.5, -3.1, -0.7], "optB88-vdW": [-0.24, 1.65, -4.1, -1.1, 1.0], "RPBE": [-0.37, 1.5, -2.5, 0.2, 2.2], "bonds_at_the_saddle": "C–C 2.04 Å", "log10_prefactor": 13.4}, {"step": "2 H* → H2*", "times": "6", "rev-vdW-DF2": [1.03, 1.07, 2.5, 4.6, 6.0], "r²SCAN+rVV10": [1.21, 1.23, 0.6, 3.0, 4.8], "optB88-vdW": [1.0, 1.05, 2.8, 4.7, 6.1], "RPBE": [1.01, 1.06, 2.7, 4.7, 6.1], "bonds_at_the_saddle": "H–H 1.05 Å", "log10_prefactor": 14.0}, {"step": "H2* → H2(g)", "times": "6", "rev-vdW-DF2": [0.43, 0.43, 10.3, 11.0, 11.5], "r²SCAN+rVV10": [0.58, 0.58, 8.8, 9.7, 10.4], "optB88-vdW": [0.37, 0.37, 11.0, 11.5, 11.9], "RPBE": [0.25, 0.25, 12.2, 12.6, 12.8], "log10_prefactor": 14.8}, {"step": "W* → W(s)", "reaction_energy_eV": {"rev-vdW-DF2": -1.3, "r²SCAN+rVV10": -1.36, "optB88-vdW": -1.22, "RPBE": -1.2}}]}, {"dose": "N2H4", "sum": "5 N2H4(g) + 5 C2* → 10 HCN(g) + 5 H2(g)", "steps": [{"step": "N2H4(g) → N2H4*", "times": "5", "rev-vdW-DF2": [-1.85, 0.0, 5.2, 5.1, 5.1], "r²SCAN+rVV10": [-2.04, 0.0, 5.2, 5.1, 5.1], "optB88-vdW": [-1.8, 0.0, 5.2, 5.1, 5.1], "RPBE": [-1.03, 0.0, 5.2, 5.1, 5.1]}, {"step": "N2H4* → NH2NH* + H*", "times": "5", "rev-vdW-DF2": [-1.33, 0.58, 8.9, 9.6, 10.2], "r²SCAN+rVV10": [-1.48, 0.61, 8.6, 9.4, 10.0], "optB88-vdW": [-1.3, 0.62, 8.4, 9.3, 9.9], "RPBE": [-1.22, 0.62, 8.4, 9.3, 9.9], "bonds_at_the_saddle": "N–H 1.39 Å", "log10_prefactor": 14.8}, {"step": "NH2NH* → NH2N* + H*", "times": "5", "rev-vdW-DF2": [-0.66, 1.07, 3.9, 5.6, 6.8], "r²SCAN+rVV10": [-0.81, 1.08, 3.8, 5.5, 6.7], "optB88-vdW": [-0.61, 1.13, 3.3, 5.1, 6.4], "RPBE": [-0.63, 1.12, 3.3, 5.1, 6.4], "bonds_at_the_saddle": "N–H 1.40 Å", "log10_prefactor": 15.0}, {"step": "NH2N* → NH2* + N*", "times": "5", "rev-vdW-DF2": [-1.97, 0.45, 9.2, 9.9, 10.5], "r²SCAN+rVV10": [-2.12, 0.47, 8.9, 9.7, 10.2], "optB88-vdW": [-2.02, 0.41, 9.5, 10.2, 10.7], "RPBE": [-1.95, 0.4, 9.6, 10.3, 10.8], "bonds_at_the_saddle": "N–N 1.79 Å", "log10_prefactor": 13.8}, {"step": "C2* → 2 C*", "times": "5", "rev-vdW-DF2": [0.17, 1.89, -6.3, -2.8, -0.4], "r²SCAN+rVV10": [0.07, 1.94, -6.9, -3.3, -0.8], "optB88-vdW": [0.24, 1.89, -6.3, -2.8, -0.4], "RPBE": [0.37, 1.86, -6.0, -2.6, -0.2], "bonds_at_the_saddle": "C–C 2.04 Å", "log10_prefactor": 13.8}, {"step": "NH2* → NH* + H*", "times": "5", "rev-vdW-DF2": [-0.98, 0.58, 9.0, 9.8, 10.3], "r²SCAN+rVV10": [-1.17, 0.51, 9.7, 10.3, 10.8], "optB88-vdW": [-0.92, 0.66, 8.1, 9.0, 9.7], "RPBE": [-0.89, 0.66, 8.2, 9.1, 9.7], "bonds_at_the_saddle": "N–H 1.23 Å", "log10_prefactor": 14.8}, {"step": "NH* → H* + N*", "times": "5", "rev-vdW-DF2": [-0.22, 1.24, 1.7, 3.7, 5.2], "r²SCAN+rVV10": [-0.34, 1.28, 1.3, 3.4, 4.9], "optB88-vdW": [-0.2, 1.29, 1.2, 3.3, 4.8], "RPBE": [-0.24, 1.24, 1.7, 3.7, 5.2], "bonds_at_the_saddle": "N–H 1.36 Å", "log10_prefactor": 14.7}, {"step": "C* + N* → CN*", "times": "10", "rev-vdW-DF2": [0.63, 2.13, -9.4, -5.5, -2.7], "r²SCAN+rVV10": [0.75, 2.32, -11.5, -7.2, -4.2], "optB88-vdW": [0.63, 2.11, -9.2, -5.3, -2.6], "RPBE": [0.54, 2.02, -8.2, -4.5, -1.9], "bonds_at_the_saddle": "C–N 1.85 Å", "log10_prefactor": 13.3}, {"step": "CN* + H* → HCN*", "times": "10", "rev-vdW-DF2": [0.06, 1.25, 0.4, 2.7, 4.3], "r²SCAN+rVV10": [0.16, 1.4, -1.2, 1.3, 3.2], "optB88-vdW": [0.03, 1.25, 0.4, 2.7, 4.3], "RPBE": [0.04, 1.28, 0.0, 2.4, 4.1], "bonds_at_the_saddle": "C–H 1.61 Å", "log10_prefactor": 13.6}, {"step": "HCN* → HCN(g)", "times": "10", "rev-vdW-DF2": [3.62, 3.62, -20.9, -14.3, -9.6], "r²SCAN+rVV10": [4.06, 4.06, -25.6, -18.1, -12.9], "optB88-vdW": [3.44, 3.44, -19.0, -12.7, -8.3], "RPBE": [2.87, 2.87, -12.9, -7.7, -4.0], "log10_prefactor": 17.5}, {"step": "2 H* → H2*", "times": "5", "values": "as above"}, {"step": "H2* → H2(g)", "times": "5", "values": "as above"}]}]}, "competing_reactions": {"fastest_steps_of_each_reactant_and_ligand": {"WH2Cp2*": [{"step": "WH2Cp2* → WHCp2* + H*", "values": "as above"}, {"step": "WH2Cp2* → WH2(Cp)* + (Cp)*", "rev-vdW-DF2": [-0.29, 0.46, 8.0, 8.8, 9.4], "r²SCAN+rVV10": [-0.49, 0.41, 8.6, 9.4, 9.8], "optB88-vdW": [-0.3, 0.52, 7.5, 8.4, 9.0], "RPBE": [-0.63, 0.4, 8.7, 9.4, 9.9], "bonds_at_the_saddle": "W–C 2.75 Å", "log10_prefactor": 12.9}, {"step": "WH2Cp2* → WH2(cyclo[CCHCHCHCH])(Cp)* + H*", "rev-vdW-DF2": [-0.81, 0.75, 6.8, 8.0, 8.8], "r²SCAN+rVV10": [-0.9, 0.83, 6.0, 7.3, 8.3], "optB88-vdW": [-0.81, 0.79, 6.4, 7.7, 8.6], "RPBE": [-0.84, 0.8, 6.3, 7.6, 8.5], "bonds_at_the_saddle": "C–H 1.69 Å", "log10_prefactor": 14.6}, {"step": "WH2Cp2* → WH2Cp2(g)", "rev-vdW-DF2": [5.02, 5.02, -36.2, -26.7, -20.1], "r²SCAN+rVV10": [5.53, 5.53, -41.6, -31.2, -24.0], "optB88-vdW": [4.8, 4.8, -33.9, -24.9, -18.5], "RPBE": [2.82, 2.82, -12.7, -7.4, -3.7], "log10_prefactor": 17.4}], "N2H4*": [{"step": "N2H4* → 2 NH2*", "rev-vdW-DF2": [-2.76, 0.25, 11.4, 11.7, 12.0], "r²SCAN+rVV10": [-2.91, 0.36, 10.2, 10.8, 11.2], "optB88-vdW": [-2.8, 0.21, 11.8, 12.1, 12.3], "RPBE": [-2.68, 0.26, 11.3, 11.7, 12.0], "bonds_at_the_saddle": "N–N 1.78 Å", "log10_prefactor": 13.9}, {"step": "N2H4* → NH2NH* + H*", "values": "as above"}, {"step": "N2H4* → N2H4(g)", "rev-vdW-DF2": [1.85, 1.85, -1.6, 1.6, 3.9], "r²SCAN+rVV10": [2.04, 2.04, -3.6, 0.0, 2.5], "optB88-vdW": [1.8, 1.8, -1.1, 2.0, 4.2], "RPBE": [1.03, 1.03, 7.1, 8.8, 10.0], "log10_prefactor": 17.9}], "(Cp)*": [{"step": "(Cp)* → CHCHCHCHCH*", "values": "as above"}, {"step": "(Cp)* → cyclo[CCHCHCHCH]* + H*", "rev-vdW-DF2": [-0.29, 0.91, 5.3, 6.8, 7.8], "r²SCAN+rVV10": [-0.45, 0.95, 4.9, 6.5, 7.5], "optB88-vdW": [-0.25, 0.95, 4.9, 6.5, 7.5], "RPBE": [-0.27, 0.94, 5.1, 6.6, 7.6], "bonds_at_the_saddle": "C–H 1.63 Å", "log10_prefactor": 14.8}]}, "the_precursor_alone": {"about": "One dose and purge of the precursor on the clean face at 400 °C, in rev-vdW-DF2's simulation.", "gases_given_off_less_taken_up_per_nm2": {"H2(g)": 8.4, "WH2Cp2(g)": -1.6, "C2H2(g)": 0.051}, "left_on_each_nm2": {"C2*": 4.7, "CCHCC*": 1.3, "CHCCHCHC*": 0.13}, "one_of_its_routes": "WH2Cp2(g) → W(s) + 2 CCHCC* + 5 H2(g) + C2*", "steps": [{"step": "WH2Cp2(g) → WH2Cp2*", "values": "as above"}, {"step": "WH2Cp2* → WHCp2* + H*", "values": "as above"}, {"step": "WHCp2* → WCp2* + H*", "values": "as above"}, {"step": "WCp2* → W(cyclo[CCHCHCHCH])(Cp)* + H*", "values": "as above"}, {"step": "W(cyclo[CCHCHCHCH])(Cp)* → W(Cp)* + cyclo[CCHCHCHCH]*", "values": "as above"}, {"step": "W(Cp)* → W* + (Cp)*", "values": "as above"}, {"step": "(Cp)* → CHCHCHCHCH*", "values": "as above"}, {"step": "cyclo[CCHCHCHCH]* → CHCHCHCHC*", "values": "as above"}, {"step": "CHCHCHCHCH* → CHCHCHCHC* + H*", "values": "as above"}, {"step": "CHCHCHCHC* → CHCCHCHC* + H*", "times": "2", "values": "as above"}, {"step": "CHCCHCHC* → CCHCHC* + CH*", "times": "2", "values": "as above"}, {"step": "CCHCHC* → CCHCC* + H*", "times": "2", "values": "as above"}, {"step": "CH* → C* + H*", "times": "2", "values": "as above"}, {"step": "2 C* → C2*", "values": "as above"}, {"step": "2 H* → H2*", "times": "5", "values": "as above"}, {"step": "H2* → H2(g)", "times": "5", "values": "as above"}, {"step": "W* → W(s)", "values": "as above"}]}, "by_thermodynamics": {"about": "Each reactant's most favourable overall reaction by itself or with the film, whatever its rate, among the calculated solids and this network's gases, by rev-vdW-DF2's free energy at 300 °C.", "WH2Cp2": {"reaction": "9 W(s) + WH2Cp2(g) → 10 WC(s) + 6 H2(g)", "electronic energy, and free energy at 200, 300 and 400 °C with each gas at 1 bar, in eV": {"rev-vdW-DF2": [-6.65, -10.3, -10.79, -11.28], "r²SCAN+rVV10": [-6.09, -9.73, -10.22, -10.72], "optB88-vdW": [-6.27, -9.92, -10.41, -10.9], "RPBE": [-3.11, -6.76, -7.25, -7.74]}, "agreement": "The functionals agree on the sign at 300 °C, where they differ by up to 3.54 eV, or 37% of its mean size."}, "N2H4": {"reaction": "4 W(s) + N2H4(g) → 2 W2N(s) + 2 H2(g)", "electronic energy, and free energy at 200, 300 and 400 °C with each gas at 1 bar, in eV": {"rev-vdW-DF2": [-1.82, -2.67, -2.75, -2.83], "r²SCAN+rVV10": [-1.61, -2.46, -2.54, -2.63], "optB88-vdW": [-1.96, -2.81, -2.89, -2.97], "RPBE": [-0.59, -1.44, -1.52, -1.6]}, "agreement": "The functionals agree on the sign at 300 °C, where they differ by up to 1.37 eV, or 56% of its mean size."}}, "decomposition_in_the_gas": {"method": "Single points in Gaussian bases in our DFT code, on PBE0-D3(BJ) structures, for the single steps that a search with the learned potential OrbMol-v2 found likeliest. Saddles have transition-state theory's rates, and bonds that break without one a ceiling, from rejoining at every collision. The rates are for 10 Pa of the vapour in 100 Pa of N2, and are forward ones alone, so less is lost where the products rejoin. Surfaces, chains and routes of several steps aren't counted, and can be far faster. Against 5 measured rates of silanes' and aluminium alkyls' eliminations at high pressure, the rates were off by a mean factor of 18.1 in ωB97M-V, 19.8 in PBE0-D3(BJ) and 86.0 in r²SCAN-D4. As free-energy barriers, in ωB97M-V, 8 differences between them of over 0.2 eV (0.68 on average) were 29% off, and 100% had the right sign. So ωB97M-V missed our pass mark (tenfold, with differences under 50% off and 85% right in sign). No transition metal's rate was checked, nor the slowing at low pressure. These rates aren't in the simulation.", "WH2Cp2": {"fastest_at_400_°C": "WH2Cp2 → WCp2 + H2", "doubts": ["Some of these results are doubtful; see the notes after them."], "log10 of a ceiling on the calculated channels' forward rate per second at 200, 300 and 400 °C": {"ωB97M-V": [0.0, 3.2, 5.3], "PBE0-D3(BJ)": [-0.8, 2.5, 4.8], "r²SCAN-D4": [-0.6, 2.7, 5.0], "ωB97M(2)": [-3.0, 0.8, 3.4], "CCSD(T)": [-1.4, 2.0, 4.4]}, "notes_on_the_results": {"doubts": ["The fastest channel, WH2Cp2 → WCp2 + H2, needs a change of spin, so its real rate may be lower by many powers of ten."]}}, "N2H4": {"fastest_at_400_°C": "N2H4 → 2 NH2", "doubts": ["The total lacks N2H4 → NHNH + H2, which has no rate but may be faster."], "log10 of a ceiling on the calculated channels' forward rate per second at 200, 300 and 400 °C": {"ωB97M-V": [-16.7, -11.6, -8.0], "PBE0-D3(BJ)": [-16.1, -11.1, -7.6], "r²SCAN-D4": [-13.5, -9.0, -5.9], "ωB97M(2)": [-16.8, -11.7, -8.1], "CCSD(T)": [-15.6, -10.7, -7.3]}}}}, "simulated_growth": {"about": "Simulated every 25 °C. Growth is the metal's atoms a nm² in the last cycle, and counts from 0.15. It's unlimited, as in chemical vapour deposition, if it's over 30 or if a dose of the precursor by itself still deposits over a quarter as much after 200 to 1,900 s of it, on the shared steps, which lack any traps or routes that this cycle's add. That deposit may then still be changing, by tenfold or more. What one reactant deposits otherwise is named at about that share, and etching is a net loss of the metal. Such rates assume an endless supply of gas. Self-limited growth needn't be saturated, since the cycle may clear the residues that stop a reactant by itself. A window is where growth is self-limited, the metal's share of the deposit is within 9 at.% of the film's, the precursor doesn't go on depositing with its residues, and no foreign solid is named. One is named only if it's favoured at the end of every dose (in unlimited growth, of the precursor's), among the elements and the incomplete set of compounds, nearly all binary, that were calculated. The face also has to hold over one atom a nm² of each of its foreign elements, even if only in whole ligands, so a solid may be favoured within a window too. Of several, the one that gains most for each of its atoms is named, though another may be more stable. Where the cycles swing, and no solid passes that test in all of them, one that passes it in over half of them is named. All four functionals put every checked deposition from a halide, a carbonyl or RuO4 too far uphill, by about half of its enthalpy's mean size, so a lack of growth, or etching, may be false even where they agree.", "doubt": "As the precursor lands, a ligand already lets go of much of its hold on the metal, so its binding includes that, and its first barriers aren't those of the whole molecule. Whether a search finds such a form is partly chance, and can make similar precursors' binding differ by over 2 eV. The precursor's carbon has no sink in the model's main runs, so any that stays shuts the face, and limits the growth by assumption. A lack of deposition by the precursor alone, or a window's upper end, is therefore no sign that it's stable. In the other limit, if its carbon can also become graphite with no barrier, which may be too easy, the precursor alone first goes on depositing at 150 °C in rev-vdW-DF2. Only bare C atoms and chains become graphite, so any other fragments can jam the face, and delay that by over 100 K. Near or below the simulated amounts of NH* and N*, DFT's layers rebuild the face or react, so their saturation is unsure, and a real face may go on reacting.", "rev-vdW-DF2": {"outcomes": {"50 to 325 °C": "no growth of W, with solid C favoured", "350 to 600 °C": "no growth of W, with solid WC favoured", "625 to 650 °C": "self-limited growth, with solid WC favoured"}, "°C": [100, 150, 200, 250, 300, 350, 400], "W in a cycle": [0, 0, 0, 0, 0, 0, 0.011], "W from the precursor alone, with no sink for its carbon": [0, 0, 0, 0, 0, 0, 0], "W from the precursor alone, if its residues can form solids, and its carbon graphite, with no barrier": [0, 0.72, 2.1, 7.6, 89, 930, 7000], "where_the_layer_swings_from_cycle_to_cycle_so_that_the_last_ones'_mean_is_given": "425 °C", "C left in broken ligands by its first dose": [18, 18, 18, 17, 17, 16, 15], "at_400_°C_where_the_cycles_give_no_growth": {"left_on_each_nm2": {"N*": 8.3, "C2*": 6.9, "C*": 0.13}, "most_limiting_step": "N2H4* → NH2NH* + H*, in the dose and purge of N2H4. Its barrier on the bare face is 0.58 eV. Made ten times faster both ways, it raises the growth a few cycles later from 0.011 to 0.019, the most of 35 tried that pile up no residue. Over the last 20 of 200 more cycles the mean growth is 0.018 with that haste, and 0.011 without."}}, "r²SCAN+rVV10": {"outcomes": {"50 to 375 °C": "no growth of W, with solid C favoured", "400 to 650 °C": "no growth of W, with solid WC favoured"}, "°C": [100, 150, 200, 250, 300, 350, 400], "W in a cycle": [0, 0, 0, 0, 0, 0, 0], "W from the precursor alone, with no sink for its carbon": [0, 0, 0, 0, 0, 0, 0], "W from the precursor alone, if its residues can form solids, and its carbon graphite, with no barrier": [0, 0.017, 1.6, 3.0, 22, 220, 1900], "where_the_layer_swings_from_cycle_to_cycle_so_that_the_last_ones'_mean_is_given": "475 °C", "C left in broken ligands by its first dose": [15, 18, 18, 18, 17, 16, 16], "at_400_°C_where_the_cycles_give_no_growth": {"left_on_each_nm2": {"N*": 9.9, "C2*": 7.0}, "most_limiting_step": "HCN* → HCN(g), in the dose and purge of N2H4. Its barrier on the bare face is 4.06 eV. Made ten times faster both ways, it raises the growth a few cycles later from 0.00088 to 0.002, the most of 29 tried that pile up no residue. Over the last 20 of 200 more cycles the mean growth is 0.0019 with that haste, and 0.00088 without."}}, "optB88-vdW": {"outcomes": {"50 to 400 °C": "no growth of W, with solid C favoured", "425 to 550 °C": "no growth of W, with solid WC favoured", "575 to 650 °C": "self-limited growth, with solid WC favoured"}, "°C": [100, 150, 200, 250, 300, 350, 400], "W in a cycle": [0, 0, 0, 0, 0, 0, 0.019], "W from the precursor alone, with no sink for its carbon": [0, 0, 0, 0, 0, 0, 0], "W from the precursor alone, if its residues can form solids, and its carbon graphite, with no barrier": [0, 0.89, 2.0, 6.6, 82, 880, 6200], "where_the_layer_swings_from_cycle_to_cycle_so_that_the_last_ones'_mean_is_given": "425 °C", "C left in broken ligands by its first dose": [18, 18, 18, 17, 17, 16, 16], "at_400_°C_where_the_cycles_give_no_growth": {"left_on_each_nm2": {"N*": 8.3, "C2*": 6.8, "C*": 0.19}, "most_limiting_step": "C* + N* → CN*, in the dose and purge of N2H4. Its barrier on the bare face is 2.11 eV. Made ten times faster both ways, it raises the growth a few cycles later from 0.019 to 0.033, the most of 36 tried that pile up no residue. Over the last 20 of 200 more cycles the mean growth is 0.033 with that haste, and 0.019 without."}}, "RPBE": {"outcomes": {"50 to 425 °C": "no growth of W, with solid C favoured", "450 to 575 °C": "no growth of W, with solid WC favoured", "600 to 650 °C": "self-limited growth, with solid WC favoured"}, "°C": [100, 150, 200, 250, 300, 350, 400], "W in a cycle": [0, 0, 0, 0, 0, 0, 0], "W from the precursor alone, with no sink for its carbon": [0, 0, 0, 0, 0, 0, 0], "W from the precursor alone, if its residues can form solids, and its carbon graphite, with no barrier": [0.15, 2.3, 26, 450, 5000, 37000, 100000], "C left in broken ligands by its first dose": [18, 18, 17, 16, 15, 14, 14], "at_400_°C_where_the_cycles_give_no_growth": {"left_on_each_nm2": {"N*": 7.5, "C2*": 7.0}, "most_limiting_step": "N2H4* → NH2NH* + H*, in the dose and purge of N2H4. Its barrier on the bare face is 0.62 eV. Made ten times faster both ways, it raises the growth a few cycles later from 0.0011 to 0.009, the most of 34 tried that pile up no residue. Over the last 20 of 200 more cycles the mean growth is 0.009 with that haste, and 0.0011 without."}}, "rev-vdW-DF2, if every adsorbate crowds every other": {"50 to 75 °C": "no growth of W, with solid WC favoured", "100 to 525 °C": "no growth of W, with solid C favoured", "550 °C": "no growth of W, with solid WC favoured", "575 °C": "self-limited growth, with solid WC favoured", "600 to 650 °C": "self-limited growth"}}, "one_simulated_cycle": {"about": "Cycle 3 of rev-vdW-DF2's simulation at 625 °C, on each nm². Only the largest amounts are given.", "doses": [{"dose": "WH2Cp2", "gases_given_off_less_taken_up": {"H2(g)": 1.2, "WH2Cp2(g)": -0.2}, "left_after_its_purge": {"N*": 7.0, "C2*": 7.0, "C*": 0.094}}, {"dose": "N2H4", "gases_given_off_less_taken_up": {"H2(g)": 23000, "N2H4(g)": -12000, "N2(g)": 12000, "HCN(g)": 2.0}, "left_after_its_purge": {"N*": 7.0, "C2*": 5.8, "C*": 0.41}}]}, "simulated_window_up_to_400_°C": {"rev-vdW-DF2": "none", "r²SCAN+rVV10": "none", "optB88-vdW": "none", "RPBE": "none", "agreement": "No functional has one.", "rev-vdW-DF2, if every adsorbate crowds every other": "none", "rev-vdW-DF2, if the steps whose tops weren't found have no barrier": "none"}}